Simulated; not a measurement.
{"formula": "ScMgPtCu", "space_group": "F-43m", "property": "plasma frequency and Fermi velocity", "method": {"name": "r²SCAN", "program": "The DFT code and BoltzTraP2 26.3.1", "known_error": "In our tests on 28 metals, its plasma frequencies missed the measured ones by 13% in the median and were mostly too high, most of all in the magnets Fe and FeSn, at 1.7 and 2.6 times the measured."}, "notes": ["BoltzTraP2 interpolated the bands from 120 irreducible k-points. The sums over the Fermi surface are at 300 K, without spin–orbit coupling. The plasma frequency is Drude's, unscreened. All electrons are taken to have one mean free path λ, which isn't calculated. Correlations that make electrons heavier are left out."], "values": {"plasma_frequency_eV": 6.31, "rms_fermi_velocity_1e5_m_per_s": 6.89, "resistivity_times_mean_free_path_1e-16_ohm_m2": 8.78}, "structure": {"cell": {"a": 6.393}, "sites": [["Sc", "4a", 0, 0, 0], ["Mg", "4b", 0.5, 0.5, 0.5], ["Pt", "4c", 0.25, 0.25, 0.25], ["Cu", "4d", 0.75, 0.75, 0.75]], "relaxed_in": "r²SCAN", "starting_structure": "a calculated one from the Alexandria database"}, "ground_state": {"method": "r²SCAN", "program": "dft", "energy_above_hull_meV_per_atom": 25, "magnetic_order": "none"}, "notes_on_the_results": {"notes": ["On their own k-mesh, these sums have 0.52 states per eV and atom at the Fermi level."]}, "run_times": {"this_property": ["r²SCAN single point with band energies, 3 runs (4 atoms, 9×9×9 k-mesh): from 6 s (bands at 47 k-points) to 19 s (bands at 320 k-points) on 4 vCPUs (AMD EPYC), summing to 33 s.", "BoltzTraP2, band interpolation and Boltzmann transport, 2 runs (4 atoms, 4 bands): 7 s (47 irreducible k-points) and 10 s (120 irreducible k-points) on 4 vCPUs (AMD EPYC).", "Together these used 3.3 vCPU-minutes."]}}